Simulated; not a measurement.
{"series": "Core levels after adsorption of AlMe2(OiPr) on hydroxylated amorphous oxides", "what_changes": "the oxide", "about": "These values are gathered from the members' own records, and the series may have further members that aren't given here. A pair of members is compared in the methods that have both. The methods disagree on it if two put it in opposite orders, each by more than any stated margin, and it's otherwise too close to tell if one is within that margin. Signs are counted likewise. A percentage is null where the mean size is within the margin. Agreement between methods doesn't show that they're right.", "quantities": [{"quantity": "Al 2p3/2 binding energy from the clean face's vacuum level, in eV", "methods_and_checks": ["Plane-wave PAW DFT in VASP 6.6.1, as the difference of total energies with and without a core hole, corrected on a surface for the hole's periodic images. Each functional takes the same structure, which r²SCAN+rVV10 in our DFT code relaxed, mostly from a learned potential's proposal. Each element's binding energies are tied to one measured line, so the functionals' agreement on their size shows little, and it's their changes between members that test them. The runs have a frozen core, and on our test molecules r²SCAN's 2p shifts of Al, Si, P and S were on average 6 to 7% larger than all-electron PySCF's, by up to 0.6 eV, and some metals' were off by as large a share or more. A small shift whose initial- and final-state parts nearly cancel can be off by a larger one. A member with unlike atoms of an element gives the sort that its note names. Unless the quantity names an element, that atom can be of another element from one member to the next, as the one that binds comes first. Outside metals each face has its own zero, its vacuum level, so a change of binding energy between faces includes that of their potentials, and spectra wouldn't show it as it stands. Members can differ in their site and coverage, and their own records have the known errors."], "members": [{"member": "amorphous Al₂O₃ with 7.2 OH per nm²", "note": "2p3/2 of Al in AlMe2(OiPr), bonded to O and 2 C, and to O of the surface; its sort is unchecked against measurements", "r²SCAN": 78.61, "HSE06": 78.58, "PBEsol": 78.44}, {"member": "amorphous SiO₂ with 4.1 OH per nm²", "note": "2p3/2 of Al in AlMe2(OiPr), bonded to O and 2 C, and to O of the surface; its sort is unchecked against measurements", "r²SCAN": 79.18, "HSE06": 79.14, "PBEsol": 79.04}, {"member": "amorphous InGaZnO₄ with 6.9 OH per nm²", "note": "2p3/2 of Al in AlMe2(OiPr), bonded to O and 2 C, and to O of the surface; its sort is unchecked against measurements", "r²SCAN": 77.68, "HSE06": 77.64, "PBEsol": 77.58}, {"member": "amorphous HfO₂ with 6.7 OH per nm²", "note": "2p3/2 of Al in AlMe2(OiPr), bonded to O and 2 C, and to O of the surface; its sort is unchecked against measurements", "r²SCAN": 77.43, "HSE06": 77.38, "PBEsol": 77.3}], "agreement": {"margin": 0.1, "all methods": {"on_each_member's_sign": {"agree": 4, "disagree": 0}, "on_each_pair's_order": {"agree": 6, "disagree": 0}}, "HSE06 against r²SCAN": {"on_each_member's_sign": {"agree": 4, "disagree": 0}, "on_each_pair's_order": {"agree": 6, "disagree": 0}, "mean_difference": -0.04, "mean_absolute_difference_as_percent_of_the_mean_size": 0.1, "mean_absolute_difference_in_changes_between_members_as_percent_of_their_mean_size": 1.0}, "PBEsol against r²SCAN": {"on_each_member's_sign": {"agree": 4, "disagree": 0}, "on_each_pair's_order": {"agree": 6, "disagree": 0}, "mean_difference": -0.135, "mean_absolute_difference_as_percent_of_the_mean_size": 0.2, "mean_absolute_difference_in_changes_between_members_as_percent_of_their_mean_size": 3.6}}}, {"quantity": "shift from free AlMe2(OiPr)'s Al bonded to O and 2 C, in eV", "methods_and_checks": ["Plane-wave PAW DFT in VASP 6.6.1, as the difference of total energies with and without a core hole, corrected on a surface for the hole's periodic images. Each functional takes the same structure, which r²SCAN+rVV10 in our DFT code relaxed, mostly from a learned potential's proposal. Each element's binding energies are tied to one measured line, so the functionals' agreement on their size shows little, and it's their changes between members that test them. The runs have a frozen core, and on our test molecules r²SCAN's 2p shifts of Al, Si, P and S were on average 6 to 7% larger than all-electron PySCF's, by up to 0.6 eV, and some metals' were off by as large a share or more. A small shift whose initial- and final-state parts nearly cancel can be off by a larger one. A member with unlike atoms of an element gives the sort that its note names. Unless the quantity names an element, that atom can be of another element from one member to the next, as the one that binds comes first. Outside metals each face has its own zero, its vacuum level, so a change of binding energy between faces includes that of their potentials, and spectra wouldn't show it as it stands. Members can differ in their site and coverage, and their own records have the known errors."], "members": [{"member": "amorphous Al₂O₃ with 7.2 OH per nm²", "note": "2p3/2 of Al in AlMe2(OiPr), bonded to O and 2 C, and to O of the surface; counted from free AlMe2(OiPr)'s Al bonded to O and 2 C; its sort is unchecked against measurements", "r²SCAN": -0.83, "HSE06": -0.85, "PBEsol": -0.93}, {"member": "amorphous SiO₂ with 4.1 OH per nm²", "note": "2p3/2 of Al in AlMe2(OiPr), bonded to O and 2 C, and to O of the surface; counted from free AlMe2(OiPr)'s Al bonded to O and 2 C; its sort is unchecked against measurements", "r²SCAN": -0.26, "HSE06": -0.29, "PBEsol": -0.33}, {"member": "amorphous InGaZnO₄ with 6.9 OH per nm²", "note": "2p3/2 of Al in AlMe2(OiPr), bonded to O and 2 C, and to O of the surface; counted from free AlMe2(OiPr)'s Al bonded to O and 2 C; its sort is unchecked against measurements", "r²SCAN": -1.76, "HSE06": -1.79, "PBEsol": -1.8}, {"member": "amorphous HfO₂ with 6.7 OH per nm²", "note": "2p3/2 of Al in AlMe2(OiPr), bonded to O and 2 C, and to O of the surface; counted from free AlMe2(OiPr)'s Al bonded to O and 2 C; its sort is unchecked against measurements", "r²SCAN": -2.01, "HSE06": -2.05, "PBEsol": -2.07}], "agreement": {"margin": 0.1, "all methods": {"on_each_member's_sign": {"agree": 4, "disagree": 0}, "on_each_pair's_order": {"agree": 6, "disagree": 0}}, "HSE06 against r²SCAN": {"on_each_member's_sign": {"agree": 4, "disagree": 0}, "on_each_pair's_order": {"agree": 6, "disagree": 0}, "mean_difference": -0.03, "mean_absolute_difference_as_percent_of_the_mean_size": 2.5, "mean_absolute_difference_in_changes_between_members_as_percent_of_their_mean_size": 1.0}, "PBEsol against r²SCAN": {"on_each_member's_sign": {"agree": 4, "disagree": 0}, "on_each_pair's_order": {"agree": 6, "disagree": 0}, "mean_difference": -0.0675, "mean_absolute_difference_as_percent_of_the_mean_size": 5.6, "mean_absolute_difference_in_changes_between_members_as_percent_of_their_mean_size": 3.1}}}, {"quantity": "O 1s binding energy from the clean face's vacuum level, in eV", "methods_and_checks": ["Plane-wave PAW DFT in VASP 6.6.1, as the difference of total energies with and without a core hole, corrected on a surface for the hole's periodic images. Each functional takes the same structure, which r²SCAN+rVV10 in our DFT code relaxed, mostly from a learned potential's proposal. Each element's binding energies are tied to one measured line, so the functionals' agreement on their size shows little, and it's their changes between members that test them. The runs have a frozen core, and on our test molecules r²SCAN's 2p shifts of Al, Si, P and S were on average 6 to 7% larger than all-electron PySCF's, by up to 0.6 eV, and some metals' were off by as large a share or more. A small shift whose initial- and final-state parts nearly cancel can be off by a larger one. A member with unlike atoms of an element gives the sort that its note names. Unless the quantity names an element, that atom can be of another element from one member to the next, as the one that binds comes first. Outside metals each face has its own zero, its vacuum level, so a change of binding energy between faces includes that of their potentials, and spectra wouldn't show it as it stands. Members can differ in their site and coverage, and their own records have the known errors."], "members": [{"member": "amorphous Al₂O₃ with 7.2 OH per nm²", "note": "1s of O in AlMe2(OiPr), bonded to C and Al, and to Al of the surface; its sort is unchecked against measurements", "r²SCAN": 537.11, "HSE06": 537.1, "PBEsol": 537.15}, {"member": "amorphous SiO₂ with 4.1 OH per nm²", "note": "1s of O in AlMe2(OiPr), bonded to C and Al, and to Si of the surface; its sort is unchecked against measurements", "r²SCAN": 538.7, "HSE06": 538.7, "PBEsol": 538.73}, {"member": "amorphous InGaZnO₄ with 6.9 OH per nm²", "note": "1s of O in AlMe2(OiPr), bonded to C and Al, and to Ga of the surface; its sort is unchecked against measurements", "r²SCAN": 536.81, "HSE06": 536.82, "PBEsol": 536.85}, {"member": "amorphous HfO₂ with 6.7 OH per nm²", "note": "1s of O in AlMe2(OiPr), bonded to C and Al, and to Hf of the surface; its sort is unchecked against measurements", "r²SCAN": 535.88, "HSE06": 535.87, "PBEsol": 535.94}], "agreement": {"margin": 0.1, "all methods": {"on_each_member's_sign": {"agree": 4, "disagree": 0}, "on_each_pair's_order": {"agree": 6, "disagree": 0}}, "HSE06 against r²SCAN": {"on_each_member's_sign": {"agree": 4, "disagree": 0}, "on_each_pair's_order": {"agree": 6, "disagree": 0}, "mean_difference": -0.0025, "mean_absolute_difference_as_percent_of_the_mean_size": 0.0, "mean_absolute_difference_in_changes_between_members_as_percent_of_their_mean_size": 0.8}, "PBEsol against r²SCAN": {"on_each_member's_sign": {"agree": 4, "disagree": 0}, "on_each_pair's_order": {"agree": 6, "disagree": 0}, "mean_difference": 0.0425, "mean_absolute_difference_as_percent_of_the_mean_size": 0.0, "mean_absolute_difference_in_changes_between_members_as_percent_of_their_mean_size": 1.0}}}, {"quantity": "shift from free AlMe2(OiPr)'s O bonded to C and Al, in eV", "methods_and_checks": ["Plane-wave PAW DFT in VASP 6.6.1, as the difference of total energies with and without a core hole, corrected on a surface for the hole's periodic images. Each functional takes the same structure, which r²SCAN+rVV10 in our DFT code relaxed, mostly from a learned potential's proposal. Each element's binding energies are tied to one measured line, so the functionals' agreement on their size shows little, and it's their changes between members that test them. The runs have a frozen core, and on our test molecules r²SCAN's 2p shifts of Al, Si, P and S were on average 6 to 7% larger than all-electron PySCF's, by up to 0.6 eV, and some metals' were off by as large a share or more. A small shift whose initial- and final-state parts nearly cancel can be off by a larger one. A member with unlike atoms of an element gives the sort that its note names. Unless the quantity names an element, that atom can be of another element from one member to the next, as the one that binds comes first. Outside metals each face has its own zero, its vacuum level, so a change of binding energy between faces includes that of their potentials, and spectra wouldn't show it as it stands. Members can differ in their site and coverage, and their own records have the known errors."], "members": [{"member": "amorphous Al₂O₃ with 7.2 OH per nm²", "note": "1s of O in AlMe2(OiPr), bonded to C and Al, and to Al of the surface; counted from free AlMe2(OiPr)'s O bonded to C and Al; its sort is unchecked against measurements", "r²SCAN": 0.31, "HSE06": 0.36, "PBEsol": 0.23}, {"member": "amorphous SiO₂ with 4.1 OH per nm²", "note": "1s of O in AlMe2(OiPr), bonded to C and Al, and to Si of the surface; counted from free AlMe2(OiPr)'s O bonded to C and Al; its sort is unchecked against measurements", "r²SCAN": 1.9, "HSE06": 1.96, "PBEsol": 1.81}, {"member": "amorphous InGaZnO₄ with 6.9 OH per nm²", "note": "1s of O in AlMe2(OiPr), bonded to C and Al, and to Ga of the surface; counted from free AlMe2(OiPr)'s O bonded to C and Al; its sort is unchecked against measurements", "r²SCAN": 0.01, "HSE06": 0.07, "PBEsol": -0.07}, {"member": "amorphous HfO₂ with 6.7 OH per nm²", "note": "1s of O in AlMe2(OiPr), bonded to C and Al, and to Hf of the surface; counted from free AlMe2(OiPr)'s O bonded to C and Al; its sort is unchecked against measurements", "r²SCAN": -0.91, "HSE06": -0.88, "PBEsol": -0.98}], "agreement": {"margin": 0.1, "all methods": {"on_each_member's_sign": {"agree": 3, "disagree": 0, "too_close_to_tell": 1}, "on_each_pair's_order": {"agree": 6, "disagree": 0}}, "HSE06 against r²SCAN": {"on_each_member's_sign": {"agree": 3, "disagree": 0, "too_close_to_tell": 1}, "on_each_pair's_order": {"agree": 6, "disagree": 0}, "mean_difference": 0.05, "mean_absolute_difference_as_percent_of_the_mean_size": 6.4, "mean_absolute_difference_in_changes_between_members_as_percent_of_their_mean_size": 1.1}, "PBEsol against r²SCAN": {"on_each_member's_sign": {"agree": 3, "disagree": 0, "too_close_to_tell": 1}, "on_each_pair's_order": {"agree": 6, "disagree": 0}, "mean_difference": -0.08, "mean_absolute_difference_as_percent_of_the_mean_size": 10.2, "mean_absolute_difference_in_changes_between_members_as_percent_of_their_mean_size": 0.7}}}, {"quantity": "C 1s binding energy from the clean face's vacuum level, in eV", "methods_and_checks": ["Plane-wave PAW DFT in VASP 6.6.1, as the difference of total energies with and without a core hole, corrected on a surface for the hole's periodic images. Each functional takes the same structure, which r²SCAN+rVV10 in our DFT code relaxed, mostly from a learned potential's proposal. Each element's binding energies are tied to one measured line, so the functionals' agreement on their size shows little, and it's their changes between members that test them. The runs have a frozen core, and on our test molecules r²SCAN's 2p shifts of Al, Si, P and S were on average 6 to 7% larger than all-electron PySCF's, by up to 0.6 eV, and some metals' were off by as large a share or more. A small shift whose initial- and final-state parts nearly cancel can be off by a larger one. A member with unlike atoms of an element gives the sort that its note names. Unless the quantity names an element, that atom can be of another element from one member to the next, as the one that binds comes first. Outside metals each face has its own zero, its vacuum level, so a change of binding energy between faces includes that of their potentials, and spectra wouldn't show it as it stands. Members can differ in their site and coverage, and their own records have the known errors."], "members": [{"member": "amorphous Al₂O₃ with 7.2 OH per nm²", "note": "1s of C in AlMe2(OiPr), bonded to 3 H and Al; its sort is unchecked against measurements", "r²SCAN": 288.14, "HSE06": 288.19, "PBEsol": 288.18}, {"member": "amorphous SiO₂ with 4.1 OH per nm²", "note": "1s of C in AlMe2(OiPr), bonded to 3 H and Al; its sort is unchecked against measurements", "r²SCAN": 288.9, "HSE06": 288.94, "PBEsol": 288.95}, {"member": "amorphous InGaZnO₄ with 6.9 OH per nm²", "note": "1s of C in AlMe2(OiPr), bonded to H, O and 2 C; its sort is unchecked against measurements", "r²SCAN": 291.4, "HSE06": 291.5, "PBEsol": 291.36}, {"member": "amorphous HfO₂ with 6.7 OH per nm²", "note": "1s of C in AlMe2(OiPr), bonded to H, O and 2 C; its sort is unchecked against measurements", "r²SCAN": 290.79, "HSE06": 290.86, "PBEsol": 290.75}]}, {"quantity": "shift from free AlMe2(OiPr)'s C bonded to 3 H and Al, in eV", "methods_and_checks": ["Plane-wave PAW DFT in VASP 6.6.1, as the difference of total energies with and without a core hole, corrected on a surface for the hole's periodic images. Each functional takes the same structure, which r²SCAN+rVV10 in our DFT code relaxed, mostly from a learned potential's proposal. Each element's binding energies are tied to one measured line, so the functionals' agreement on their size shows little, and it's their changes between members that test them. The runs have a frozen core, and on our test molecules r²SCAN's 2p shifts of Al, Si, P and S were on average 6 to 7% larger than all-electron PySCF's, by up to 0.6 eV, and some metals' were off by as large a share or more. A small shift whose initial- and final-state parts nearly cancel can be off by a larger one. A member with unlike atoms of an element gives the sort that its note names. Unless the quantity names an element, that atom can be of another element from one member to the next, as the one that binds comes first. Outside metals each face has its own zero, its vacuum level, so a change of binding energy between faces includes that of their potentials, and spectra wouldn't show it as it stands. Members can differ in their site and coverage, and their own records have the known errors."], "members": [{"member": "amorphous Al₂O₃ with 7.2 OH per nm²", "note": "1s of C in AlMe2(OiPr), bonded to 3 H and Al; counted from free AlMe2(OiPr)'s C bonded to 3 H and Al; its sort is unchecked against measurements", "r²SCAN": -1.44, "HSE06": -1.43, "PBEsol": -1.5}, {"member": "amorphous SiO₂ with 4.1 OH per nm²", "note": "1s of C in AlMe2(OiPr), bonded to 3 H and Al; counted from free AlMe2(OiPr)'s C bonded to 3 H and Al; its sort is unchecked against measurements", "r²SCAN": -0.67, "HSE06": -0.68, "PBEsol": -0.73}, {"member": "amorphous InGaZnO₄ with 6.9 OH per nm²", "note": "1s of C in AlMe2(OiPr), bonded to 3 H and Al; counted from free AlMe2(OiPr)'s C bonded to 3 H and Al; its sort is unchecked against measurements", "r²SCAN": -1.52, "HSE06": -1.5, "PBEsol": -1.55}, {"member": "amorphous HfO₂ with 6.7 OH per nm²", "note": "1s of C in AlMe2(OiPr), bonded to 3 H and Al; the mean of 1 at -2.35 and 1 at -1.78 in r²SCAN; counted from free AlMe2(OiPr)'s C bonded to 3 H and Al (the one at 289.62 eV in r²SCAN, 1.95 Å from its heavy neighbour) and free AlMe2(OiPr)'s C bonded to 3 H and Al; its sort is unchecked against measurements", "r²SCAN": -2.06, "HSE06": -2.06, "PBEsol": -2.1}], "agreement": {"margin": 0.1, "all methods": {"on_each_member's_sign": {"agree": 4, "disagree": 0}, "on_each_pair's_order": {"agree": 5, "disagree": 0, "too_close_to_tell": 1}}, "HSE06 against r²SCAN": {"on_each_member's_sign": {"agree": 4, "disagree": 0}, "on_each_pair's_order": {"agree": 5, "disagree": 0, "too_close_to_tell": 1}, "mean_difference": 0.005, "mean_absolute_difference_as_percent_of_the_mean_size": 0.7, "mean_absolute_difference_in_changes_between_members_as_percent_of_their_mean_size": 2.4}, "PBEsol against r²SCAN": {"on_each_member's_sign": {"agree": 4, "disagree": 0}, "on_each_pair's_order": {"agree": 5, "disagree": 0, "too_close_to_tell": 1}, "mean_difference": -0.0475, "mean_absolute_difference_as_percent_of_the_mean_size": 3.3, "mean_absolute_difference_in_changes_between_members_as_percent_of_their_mean_size": 2.6}}}, {"quantity": "shift from free AlMe2(OiPr)'s C bonded to H, O and 2 C, in eV", "methods_and_checks": ["Plane-wave PAW DFT in VASP 6.6.1, as the difference of total energies with and without a core hole, corrected on a surface for the hole's periodic images. Each functional takes the same structure, which r²SCAN+rVV10 in our DFT code relaxed, mostly from a learned potential's proposal. Each element's binding energies are tied to one measured line, so the functionals' agreement on their size shows little, and it's their changes between members that test them. The runs have a frozen core, and on our test molecules r²SCAN's 2p shifts of Al, Si, P and S were on average 6 to 7% larger than all-electron PySCF's, by up to 0.6 eV, and some metals' were off by as large a share or more. A small shift whose initial- and final-state parts nearly cancel can be off by a larger one. A member with unlike atoms of an element gives the sort that its note names. Unless the quantity names an element, that atom can be of another element from one member to the next, as the one that binds comes first. Outside metals each face has its own zero, its vacuum level, so a change of binding energy between faces includes that of their potentials, and spectra wouldn't show it as it stands. Members can differ in their site and coverage, and their own records have the known errors."], "members": [{"member": "amorphous Al₂O₃ with 7.2 OH per nm²", "note": "1s of C in AlMe2(OiPr), bonded to H, O and 2 C; counted from free AlMe2(OiPr)'s C bonded to H, O and 2 C; its sort is unchecked against measurements", "r²SCAN": -0.26, "HSE06": -0.22, "PBEsol": -0.34}, {"member": "amorphous SiO₂ with 4.1 OH per nm²", "note": "1s of C in AlMe2(OiPr), bonded to H, O and 2 C; counted from free AlMe2(OiPr)'s C bonded to H, O and 2 C; its sort is unchecked against measurements", "r²SCAN": 0.84, "HSE06": 0.9, "PBEsol": 0.76}, {"member": "amorphous InGaZnO₄ with 6.9 OH per nm²", "note": "1s of C in AlMe2(OiPr), bonded to H, O and 2 C; counted from free AlMe2(OiPr)'s C bonded to H, O and 2 C; its sort is unchecked against measurements", "r²SCAN": -0.5, "HSE06": -0.44, "PBEsol": -0.58}, {"member": "amorphous HfO₂ with 6.7 OH per nm²", "note": "1s of C in AlMe2(OiPr), bonded to H, O and 2 C; counted from free AlMe2(OiPr)'s C bonded to H, O and 2 C; its sort is unchecked against measurements", "r²SCAN": -1.11, "HSE06": -1.08, "PBEsol": -1.19}], "agreement": {"margin": 0.1, "all methods": {"on_each_member's_sign": {"agree": 4, "disagree": 0}, "on_each_pair's_order": {"agree": 6, "disagree": 0}}, "HSE06 against r²SCAN": {"on_each_member's_sign": {"agree": 4, "disagree": 0}, "on_each_pair's_order": {"agree": 6, "disagree": 0}, "mean_difference": 0.0475, "mean_absolute_difference_as_percent_of_the_mean_size": 7.0, "mean_absolute_difference_in_changes_between_members_as_percent_of_their_mean_size": 1.8}, "PBEsol against r²SCAN": {"on_each_member's_sign": {"agree": 4, "disagree": 0}, "on_each_pair's_order": {"agree": 6, "disagree": 0}, "mean_difference": -0.08, "mean_absolute_difference_as_percent_of_the_mean_size": 11.8, "mean_absolute_difference_in_changes_between_members_as_percent_of_their_mean_size": 0.0}}}, {"quantity": "shift from free AlMe2(OiPr)'s C bonded to 3 H and C, in eV", "methods_and_checks": ["Plane-wave PAW DFT in VASP 6.6.1, as the difference of total energies with and without a core hole, corrected on a surface for the hole's periodic images. Each functional takes the same structure, which r²SCAN+rVV10 in our DFT code relaxed, mostly from a learned potential's proposal. Each element's binding energies are tied to one measured line, so the functionals' agreement on their size shows little, and it's their changes between members that test them. The runs have a frozen core, and on our test molecules r²SCAN's 2p shifts of Al, Si, P and S were on average 6 to 7% larger than all-electron PySCF's, by up to 0.6 eV, and some metals' were off by as large a share or more. A small shift whose initial- and final-state parts nearly cancel can be off by a larger one. A member with unlike atoms of an element gives the sort that its note names. Unless the quantity names an element, that atom can be of another element from one member to the next, as the one that binds comes first. Outside metals each face has its own zero, its vacuum level, so a change of binding energy between faces includes that of their potentials, and spectra wouldn't show it as it stands. Members can differ in their site and coverage, and their own records have the known errors."], "members": [{"member": "amorphous Al₂O₃ with 7.2 OH per nm²", "note": "1s of C in AlMe2(OiPr), bonded to 3 H and C; counted from free AlMe2(OiPr)'s C bonded to 3 H and C; its sort is unchecked against measurements", "r²SCAN": -0.42, "HSE06": -0.39, "PBEsol": -0.51}, {"member": "amorphous SiO₂ with 4.1 OH per nm²", "note": "1s of C in AlMe2(OiPr), bonded to 3 H and C; counted from free AlMe2(OiPr)'s C bonded to 3 H and C; its sort is unchecked against measurements", "r²SCAN": 0.27, "HSE06": 0.29, "PBEsol": 0.19}, {"member": "amorphous InGaZnO₄ with 6.9 OH per nm²", "note": "1s of C in AlMe2(OiPr), bonded to 3 H and C; counted from free AlMe2(OiPr)'s C bonded to 3 H and C; its sort is unchecked against measurements", "r²SCAN": -0.87, "HSE06": -0.83, "PBEsol": -0.94}, {"member": "amorphous HfO₂ with 6.7 OH per nm²", "note": "1s of C in AlMe2(OiPr), bonded to 3 H and C; counted from free AlMe2(OiPr)'s C bonded to 3 H and C; its sort is unchecked against measurements", "r²SCAN": -1.07, "HSE06": -1.04, "PBEsol": -1.16}], "agreement": {"margin": 0.1, "all methods": {"on_each_member's_sign": {"agree": 4, "disagree": 0}, "on_each_pair's_order": {"agree": 6, "disagree": 0}}, "HSE06 against r²SCAN": {"on_each_member's_sign": {"agree": 4, "disagree": 0}, "on_each_pair's_order": {"agree": 6, "disagree": 0}, "mean_difference": 0.03, "mean_absolute_difference_as_percent_of_the_mean_size": 4.6, "mean_absolute_difference_in_changes_between_members_as_percent_of_their_mean_size": 1.3}, "PBEsol against r²SCAN": {"on_each_member's_sign": {"agree": 4, "disagree": 0}, "on_each_pair's_order": {"agree": 6, "disagree": 0}, "mean_difference": -0.0825, "mean_absolute_difference_as_percent_of_the_mean_size": 12.5, "mean_absolute_difference_in_changes_between_members_as_percent_of_their_mean_size": 1.6}}}, {"quantity": "shift from the substrate's own line, of a surface atom that the species has changed, in eV", "methods_and_checks": ["Plane-wave PAW DFT in VASP 6.6.1, as the difference of total energies with and without a core hole, corrected on a surface for the hole's periodic images. Each functional takes the same structure, which r²SCAN+rVV10 in our DFT code relaxed, mostly from a learned potential's proposal. Each element's binding energies are tied to one measured line, so the functionals' agreement on their size shows little, and it's their changes between members that test them. The runs have a frozen core, and on our test molecules r²SCAN's 2p shifts of Al, Si, P and S were on average 6 to 7% larger than all-electron PySCF's, by up to 0.6 eV, and some metals' were off by as large a share or more. A small shift whose initial- and final-state parts nearly cancel can be off by a larger one. A member with unlike atoms of an element gives the sort that its note names. Unless the quantity names an element, that atom can be of another element from one member to the next, as the one that binds comes first. Outside metals each face has its own zero, its vacuum level, so a change of binding energy between faces includes that of their potentials, and spectra wouldn't show it as it stands. Members can differ in their site and coverage, and their own records have the known errors."], "members": [{"member": "amorphous Al₂O₃ with 7.2 OH per nm²", "note": "2p3/2 of surface Al bonded to 4 O, and to O of the species; its sort is unchecked against measurements", "r²SCAN": 0.58, "HSE06": 0.61, "PBEsol": 0.55}, {"member": "amorphous SiO₂ with 4.1 OH per nm²", "note": "2p3/2 of surface Si bonded to 4 O, and to O of the species; its sort is unchecked against measurements", "r²SCAN": 0.44, "HSE06": 0.45, "PBEsol": 0.42}, {"member": "amorphous InGaZnO₄ with 6.9 OH per nm²", "note": "1s of surface O bonded to Zn and Ga, and to Al of the species; its sort is unchecked against measurements", "r²SCAN": 0.55, "HSE06": 0.52, "PBEsol": 0.56}, {"member": "amorphous HfO₂ with 6.7 OH per nm²", "note": "4f7/2 of surface Hf bonded to 6 O, and to O of the species; its sort is unchecked against measurements", "r²SCAN": 0.33, "HSE06": 0.35, "PBEsol": 0.29}], "agreement": {"margin": 0.1, "all methods": {"on_each_member's_sign": {"agree": 4, "disagree": 0}, "on_each_pair's_order": {"agree": 3, "disagree": 0, "too_close_to_tell": 3}}, "HSE06 against r²SCAN": {"on_each_member's_sign": {"agree": 4, "disagree": 0}, "on_each_pair's_order": {"agree": 3, "disagree": 0, "too_close_to_tell": 3}, "mean_difference": 0.0075, "mean_absolute_difference_as_percent_of_the_mean_size": 4.7, "mean_absolute_difference_in_changes_between_members_as_percent_of_their_mean_size": 22.1}, "PBEsol against r²SCAN": {"on_each_member's_sign": {"agree": 4, "disagree": 0}, "on_each_pair's_order": {"agree": 5, "disagree": 0, "too_close_to_tell": 1}, "mean_difference": -0.02, "mean_absolute_difference_as_percent_of_the_mean_size": 5.3, "mean_absolute_difference_in_changes_between_members_as_percent_of_their_mean_size": 18.6}}}]}